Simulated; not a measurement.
{"formula": "SbSeI", "space_group": "Pnma", "property": "an insulator's quasiparticle gap, as photoemission measures it", "method": {"name": "a repeat of G₀W₀, starting from the crystal as relaxed in r²SCAN+rVV10", "program": "VASP 6.6.1", "settings": {"start": "r²SCAN"}, "as_run": ["G₀W₀ was repeated only on a coarser k-mesh and with the smaller bases, with no estimate of the repeat's own error. The corrections for finer meshes and for the largest basis are our DFT code's in both results, and are unchecked."], "by_quantity": ["band gap, least direct gap: G₀W₀ from r²SCAN"], "the_first_calculation_in_general": "One step of many-body perturbation theory corrects a starting functional's band edges for screened exchange and correlation. Excitons, phonons and spin–orbit coupling, which usually lower absorption edges, are left out. Started from r²SCAN it averaged 0.1 eV above 24 simple solids' measured gaps, and started from HSE06 0.3, scattering by 0.2. From r²SCAN, shallow filled d levels left gaps too narrow, by 1.4 eV in CuCl and 0.5 in ZnO, probably partly because our basis is incomplete. Our DFT code calculates the quasiparticle levels. Our own scripts extrapolate them in plane waves and k-points, interpolate the corrections onto the crystal's denser bands, and for heavy atoms may estimate spin–orbit coupling from its effect in r²SCAN."}, "caution": "Some of these results are doubtful; see the notes after them.", "structure": {"cell": {"a": 8.835, "b": 4.141, "c": 10.497}, "sites": [["Sb", "4c", 0.1154, 0.25, 0.1293], ["Se", "4c", 0.3357, 0.25, 0.4537], ["I", "4c", 0.015, 0.25, 0.6741]], "relaxed_in": "r²SCAN+rVV10", "starting_structure": "a measured one from the Crystallography Open Database"}, "values": {"band_gap_by_G₀W₀_from_r²SCAN_in_eV": 2.19, "least_direct_gap_by_G₀W₀_from_r²SCAN_in_eV": 2.24, "excess_of_the_least_direct_gap_over_the_band_gap_by_G₀W₀_from_r²SCAN_in_eV": 0.05}, "notes_on_the_results": {"notes": ["VASP repeated G₀W₀ from r²SCAN on the ground state's structure, with its own PAW files, on 2 k-points. A band edge lies off that mesh, so the two codes are taken to differ there as they do on it. VASP also repeated the runs that extrapolate the basis, up to a cutoff of 165 eV in the screening, on a coarse mesh. The corrections for finer meshes and higher cutoffs are our DFT code's.", "Band gap by G₀W₀: 2.19 eV with VASP's runs in place of those of our DFT code, against 2.17 from our DFT code alone. The least direct gap is 2.24 eV, against 2.22.", "G₀W₀ was repeated only on a coarser k-mesh and with the smaller bases, with no estimate of the repeat's own error. The corrections for finer meshes and for the largest basis are our DFT code's in both results, and are unchecked."]}, "run_times": {"this_calculation": ["VASP, G₀W₀@r²SCAN quasiparticle energies with their ground state, 2 runs (12 atoms, 2 k-points): 11 min (1,024 bands, 100 eV screening cutoff) and 11 min (1,088 bands, 105 eV screening cutoff) on 16 vCPUs.", "VASP, G₀W₀@r²SCAN quasiparticle energies with their ground state (12 atoms, 2 k-points, 1,980 bands, 165 eV screening cutoff): 2.7 h on 60 vCPUs (AMD EPYC).", "Together these used 169 vCPU-hours."]}}